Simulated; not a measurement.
{"material": "amorphous Co₆₆B₃₄", "nominal_atomic_percent": {"B": 34.0, "Co": 66.0}, "how_its_cells_were_made": "The learned potential PET-OMat-S 1.0 cooled 4 melts of about 100 atoms (starting temperature 2300 to 2700 K) at 63 to 75 K/ps, with its pressure corrected to DFT's, to 45% of their starting temperature, and then to 300 K in a few ps. VASP, in r²SCAN at one k-point, with collinear spin from a ferromagnetic start, then relaxed each glass's atoms and volume at 0 K. So fast a quench leaves more disorder than a real glass has, and the composition may really crystallise or unmix.", "cell": "Number 4 of 4. One cell's values scatter about the glass's.", "atoms_in_the_cell": {"B": 34, "Co": 66}, "structure": {"method": "A learned potential's quench, relaxed in r²SCAN by VASP.", "cubic_cell_side_angstrom": 9.593, "positions_angstrom": {"B": [[0.33, 8.45, 8.76], [4.17, 0.55, 3.13], [1.25, 7.05, 0.01], [5.66, 0.6, 6.98], [3.7, 4.06, 5.89], [4.23, 1.24, 6.14], [0.2, 4.56, 8.17], [7.25, 1.3, 3.33], [0.97, 0.35, 2.4], [0.03, 1.66, 7.86], [7.32, 6.53, 0.07], [5.42, 1.75, 0.72], [1.91, 3.45, 0.96], [6.14, 2.71, 4.47], [4.48, 6.34, 4.55], [6.73, 5.28, 2.8], [9.17, 5.31, 6.67], [8.83, 3.46, 1.55], [7.22, 3.32, 7.27], [6.28, 6.69, 8.09], [9.15, 3.14, 4.69], [7.42, 8.91, 0.8], [3.86, 3.82, 2.71], [0.61, 8.15, 2.39], [3.39, 8.97, 8.88], [0.92, 6.47, 1.65], [1.78, 9.12, 6.22], [5.49, 4.22, 1.81], [3.31, 6.91, 3.14], [6.92, 8.76, 3.9], [8.46, 0.13, 4.56], [4.52, 8.21, 1.95], [2.45, 1.74, 0.31], [5.73, 8.54, 7.78]], "Co": [[9.46, 1.7, 3.41], [2.96, 4.97, 4.17], [7.77, 6.73, 6.4], [5.3, 2.31, 2.63], [2.05, 7.75, 7.85], [9.38, 8.84, 6.84], [2.65, 2.29, 6.64], [0.54, 1.9, 1.08], [9.56, 6.55, 8.15], [5.37, 4.47, 4.04], [8.78, 5.76, 2.62], [7.37, 4.36, 5.53], [6.58, 6.49, 4.4], [4.11, 1.56, 8.41], [3.19, 7.35, 0.69], [3.88, 3.95, 7.94], [1.68, 0.59, 8.09], [0.37, 4.88, 0.52], [3.84, 9.12, 6.96], [7.65, 8.14, 8.42], [4.24, 7.0, 8.19], [5.33, 7.42, 6.11], [5.57, 0.79, 4.65], [3.32, 6.01, 6.41], [7.13, 9.07, 6.0], [3.93, 0.37, 0.94], [4.92, 8.2, 3.82], [3.95, 3.2, 0.74], [2.4, 5.45, 8.84], [7.57, 1.36, 7.5], [0.8, 3.95, 2.76], [6.04, 0.05, 2.14], [8.63, 7.56, 4.3], [7.02, 7.31, 2.19], [2.51, 1.86, 2.55], [8.57, 3.01, 9.1], [7.64, 3.49, 3.24], [1.62, 2.98, 4.7], [9.54, 5.06, 4.75], [2.66, 8.79, 2.79], [7.73, 1.88, 5.24], [1.46, 3.05, 8.61], [1.54, 9.17, 0.63], [8.52, 9.32, 2.47], [1.65, 4.55, 6.57], [7.66, 5.06, 8.19], [5.64, 7.85, 0.3], [8.86, 0.43, 9.35], [6.06, 3.09, 8.91], [5.54, 2.67, 6.44], [3.92, 2.65, 4.53], [1.34, 6.67, 3.52], [0.86, 6.92, 5.9], [5.6, 5.16, 6.85], [9.17, 3.27, 6.73], [7.5, 1.86, 1.34], [7.31, 4.69, 1.0], [2.89, 7.77, 5.08], [2.89, 0.58, 4.79], [9.05, 7.59, 0.79], [0.79, 9.04, 4.31], [0.55, 1.25, 5.86], [4.9, 6.14, 2.26], [5.2, 5.31, 9.52], [2.62, 5.22, 1.72], [6.24, 0.45, 9.14]]}}, "density": {"method": "The volume that VASP's r²SCAN gave after the learned potential's quench.", "known_error": "Against 31 measured amorphous metals it was 3% high on average, and its root-mean-square error in a change was 9%.", "g_per_cm3": 8.01}}